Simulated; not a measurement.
{"step": "Si–F → bare Si + F in a nearby bond", "site": "a dangling bond on Si, backed by two Ge and one Si", "place": "0.6 Å into the Si₀.₇₅Ge₀.₂₅ from interface 4, the lower (001) face of Si₀.₇₅Ge₀.₂₅ under SiO₂", "stack": "HfO₂/SiO₂ on Si₀.₇₅Ge₀.₂₅(001)", "series": ["the step X–F → bare X + F in a nearby bond (X is the site's own atom), at the dangling bonds in a stack of HfO₂/SiO₂ on Si₀.₇₅Ge₀.₂₅(001)"], "model": "The clean cell has 289 atoms and is 10.9 × 10.9 Å in the plane. It repeats 16 Å of Si₀.₇₅Ge₀.₂₅, 6 Å of amorphous SiO₂, 10 Å of amorphous HfO₂ and 6 Å of amorphous SiO₂, with no vacuum. The cell is a periodic stack of 16 Å of Si₀.₇₅Ge₀.₂₅(001), at Si's r²SCAN lattice in the plane, and 10 Å of amorphous HfO₂, of about 9.5 g/cm³, with 6 Å of amorphous SiO₂ between them on each side. The alloy is ordered, and its outermost plane on each face is all Si. The channel's two faces have 24 Si–O and 4 Si–H bonds, and 2 Si–Si between their own atoms. The film has just enough oxygen to close every shell. The learned potentials NEP89 and PET-MAD melted the film and cooled it over about 160 ps, with restraints that kept the faces' chosen bonds, the layers and a small dipole, and kept it from crystallising. It was chosen from several such quenches for a clean gap and a weak field in the channel, in r²SCAN, as HfO₂/SiO₂ on Si(001), whose elements were then changed. r²SCAN made and undid 12 defects in it, to let it settle, and relaxed its atoms and its period. A real interface has many local structures, and this is only one model.", "method": "Plane-wave PAW DFT in our DFT code, with waves that fade out about a cutoff of 510 eV and end at 561, the one k-point (¼, ¼, ¼) and 0.01 eV of Gaussian smearing. A model of springs sketched routes for this step, with its possible partners and the sides from which they meet. A learned potential followed those, and proposed 4 routes. The meta-GGA r²SCAN took a single point at each one's top, and relaxed the ends of the lowest 2, with all atoms free in a fixed lattice. It ran a climbing-image nudged elastic band of five inner images on 1 of them. The screened hybrid HSE06 then relaxed that route's ends and band again. The values in the double range-separated hybrid HISS are single points on HSE06's structures. The values in the GGA RPBE are single points on r²SCAN's structures. The periodic images of each stage's fitted dipole are removed by this study's own model of layered dielectrics. Every functional's start, top and end were solved with a search for lower electronic states. This is one step at one site of one model, and another mechanism can be lower. The energies have no vibrations, tunnelling or temperature.", "known_errors": "Against 10 measured activation energies of H₂'s reaction with dangling bonds and of the H's loss, with zero-point terms, HSE06 was 0.35 eV off on average (16% of their size). That missed our marks, but beat predicting no change between like cases. The others' mean misses were: HISS 0.36 eV (17%), r²SCAN 0.39 eV (18%). At the Si and Ge of a channel, its barriers counted from H₂ in the gas were on average 0.33 eV too low (21%), and its energies to free an H atom 0.48 eV too high (18%). Some of the measured barriers count from H₂ dissolved in the oxide, which could move that first error by 0.1 eV (6%) either way. Those are all in Si, SiGe, SiC or SiO₂, and no other material's, passivant's or step's energy was checked. In 162 cases drawn at random, a wider search from another seed found a top over 0.1 eV lower in r²SCAN for 11, by up to 1.05 eV (65% of its barrier). In 124 cases, VASP's r²SCAN barrier on the same structures differed by 0.01 eV on average (0.9%). A site alone was relaxed once from the clean stack's structure, with no search for lower forms. ", "notes": ["In HSE06 the path passes a well of at least 0.37 eV, so it is more than one step, and only one of its tops was climbed.", "In r²SCAN the path passes a well of at least 0.40 eV, so it is more than one step, and only one of its tops was climbed."], "conventions": "The reaction energy is the end's less the start's. Each is this route's own local minimum, with the reactants or the products side by side, and their lowest form can lie well under it. Atoms keep their numbers in the clean stack, but for added ones and the site's own H, which follow those, and z runs across the layers. Each near atom is given in one periodic image, so a bond may cross the cell's edge. An IAO charge is an atom's charge in our DFT code's intrinsic atomic orbitals.", "bonds_in_HSE06": {"broken": ["Si1–Ge9", "Si6–F290"], "formed": ["Si1–F290", "Ge9–F290"]}, "barrier_eV": {"HSE06": 2.46, "HISS": 2.72, "r²SCAN": 2.38, "RPBE": 2.1}, "reverse_barrier_eV": {"HSE06": 0.69, "HISS": 0.71, "r²SCAN": 0.65, "RPBE": 0.53}, "reaction_energy_eV": {"HSE06": 1.77, "HISS": 2.02, "r²SCAN": 1.73, "RPBE": 1.57}, "agreement_of_the_functionals": {"spread_of_the_barrier": "0.62 eV, or 25% of HSE06's barrier", "all_give_the_reaction_energy_one_sign": true}, "paths": {"HSE06": {"distance_along_it_angstrom": [0.0, 1.1, 2.14, 3.59, 4.82, 6.76, 8.53], "uncorrected_energy_eV": [0.0, 0.47, 2.45, 2.01, 2.38, 2.19, 1.76], "lengths_angstrom": {"Si1–Ge9": [2.33, 2.36, 2.32, 2.32, 2.76, 3.59, 3.39], "Si1–F290": [3.8, 3.02, 1.82, 1.61, 1.65, 1.61, 1.63], "Si6–F290": [1.61, 1.63, 2.33, 3.0, 3.08, 3.34, 3.45], "Ge9–F290": [3.22, 2.87, 2.69, 2.96, 2.72, 2.12, 2.15]}}, "r²SCAN": {"distance_along_it_angstrom": [0.0, 1.15, 2.14, 3.33, 4.96, 6.58, 8.23], "uncorrected_energy_eV": [0.0, 0.5, 2.37, 1.9, 2.3, 2.13, 1.72], "lengths_angstrom": {"Si1–Ge9": [2.33, 2.35, 2.33, 2.36, 3.16, 3.6, 3.39], "Si1–F290": [3.79, 2.98, 1.87, 1.63, 1.64, 1.61, 1.63], "Si6–F290": [1.61, 1.64, 2.33, 3.04, 3.13, 3.4, 3.46], "Ge9–F290": [3.22, 2.87, 2.68, 2.92, 2.56, 2.1, 2.16]}}}, "rates": {"about": "Estimates as (kT/h) exp(−barrier/kT), with any zero-point term above, and with no entropy or tunnelling. They are for atoms that already lie as at that end, so the supply of a reactant isn't in them. A barrier under 0.15 eV has none, nor has a path with no top between its ends, or an end that is held or that lies over a dip. The isotope ratio is from the harmonic partition functions of the modes above. An error of 0.1 eV is a factor of 18 at 125 °C, and of 6 at 400 °C.", "forward at 125 °C": {"log10_per_second": {"HSE06": -18.2, "HISS": -21.5, "r²SCAN": -17.2, "RPBE": -13.7}, "spread_in_decades": 7.8}, "forward at 400 °C": {"log10_per_second": {"HSE06": -5.3, "HISS": -7.2, "r²SCAN": -4.7, "RPBE": -2.6}, "spread_in_decades": 4.6}, "reverse at 125 °C": {"log10_per_second": {"HSE06": 4.2, "HISS": 3.9, "r²SCAN": 4.7, "RPBE": 6.2}, "spread_in_decades": 2.3}, "reverse at 400 °C": {"log10_per_second": {"HSE06": 8.0, "HISS": 7.8, "r²SCAN": 8.3, "RPBE": 9.2}, "spread_in_decades": 1.4}}, "electrons_in_HSE06": {"gap of Si₀.₇₅Ge₀.₂₅, eV": 0.91, "start": {"iao_charges": {"F290": -0.53, "Si6": 0.62, "Si1": 1.1, "Ge9": -0.21}}, "top": {"iao_charges": {"F290": -0.56, "Si6": 0.29, "Si1": 1.31, "Ge9": -0.13}, "localised orbitals over the valence edge of Si₀.₇₅Ge₀.₂₅": [{"eV": 0.84, "spin": "both", "filling": 0.0, "largest_shares": {"Si6": 0.33, "Si5": 0.08, "Si21": 0.06, "F290": 0.06}}]}, "end": {"iao_charges": {"F290": -0.5, "Si6": -0.2, "Si1": 1.46, "Ge9": 0.23}, "localised orbitals over the valence edge of Si₀.₇₅Ge₀.₂₅": [{"eV": -0.49, "spin": "both", "filling": 1.0, "largest_shares": {"Si6": 0.24, "Si5": 0.06, "Si22": 0.05, "Ge9": 0.05}}]}}, "ends_in_HSE06": {"start": [{"atom": "F290", "bonds_angstrom": {"Si6": 1.611}}, {"atom": "Si6", "bonds_angstrom": {"F290": 1.611, "Ge16": 2.344, "Ge9": 2.35, "Si5": 2.419}, "bond_angles_degrees": [106.8, 107.1, 107.8, 108.8, 110.6, 115.5]}, {"atom": "Si1", "bonds_angstrom": {"O109": 1.625, "O111": 1.656, "Ge9": 2.332, "Ge10": 2.425}, "bond_angles_degrees": [96.4, 105.5, 106.6, 107.3, 108.6, 130.8]}, {"atom": "Ge9", "bonds_angstrom": {"Si1": 2.332, "Si6": 2.35, "Si22": 2.351, "Ge17": 2.417}, "bond_angles_degrees": [96.8, 100.3, 109.1, 113.9, 116.5, 121.1]}], "end": [{"atom": "F290", "bonds_angstrom": {"Si1": 1.626, "Ge9": 2.15}, "bond_angles_degrees": [127.3]}, {"atom": "Si6", "bonds_angstrom": {"Ge9": 2.321, "Si5": 2.425, "Ge16": 2.448}, "bond_angles_degrees": [78.4, 94.4, 100.0]}, {"atom": "Si1", "bonds_angstrom": {"O109": 1.605, "F290": 1.626, "O111": 1.63, "Ge10": 2.393}, "bond_angles_degrees": [88.6, 96.5, 104.6, 107.8, 111.2, 142.7]}, {"atom": "Ge9", "bonds_angstrom": {"F290": 2.15, "Si6": 2.321, "Si22": 2.365, "Ge17": 2.444}, "bond_angles_degrees": [77.9, 95.7, 100.8, 113.1, 115.1, 131.3]}]}, "near_atoms_in_HSE06_angstrom": {"start": {"F290": [-1.49, 0.33, -0.49], "Si1": [1.29, -2.0, 0.65], "Si6": [-2.05, -0.18, 0.94], "O111": [0.49, -2.08, -0.8], "O109": [2.55, -0.99, 0.43], "Ge9": [-0.21, -1.02, 2.14], "Si243": [0.61, -1.43, -2.28], "O276": [-0.7, -0.52, -2.74], "O194": [2.15, -0.86, -2.36], "Ge17": [1.28, 0.46, 3.34], "Si2": [3.75, 0.1, 0.55], "Si131": [-2.23, 0.06, -2.99], "O213": [-2.6, 1.55, -2.53], "Ge16": [-2.89, 1.66, 2.11], "Si5": [-3.69, -1.96, 0.84], "O161": [-3.41, -0.86, -2.42], "Ge10": [2.53, -3.69, 1.87], "Si22": [-1.42, -2.48, 3.52], "O115": [-4.1, -2.58, -0.62], "Si14": [-2.67, -3.71, 1.97], "Si27": [-0.09, 1.75, 4.77], "Si257": [-3.74, 2.68, -2.25], "O117": [-4.32, 2.57, -0.73], "Si21": [-4.28, 0.32, 3.48], "Si30": [-2.83, -1.05, 4.76], "Si19": [1.23, -5.12, 3.3]}, "top, those over 0.1 Å from the start": {"F290": [0.0, 0.0, 0.0], "Si1": [0.92, -1.49, 0.51], "Si6": [-2.03, -0.21, 1.14], "O111": [0.44, -2.21, -0.88], "O109": [2.42, -0.87, 0.42], "Ge9": [-0.29, -1.06, 2.45], "O276": [-0.79, -0.5, -2.65], "O213": [-2.63, 1.52, -2.36], "Ge16": [-2.84, 1.78, 2.02], "Ge10": [2.34, -3.5, 1.81], "Si22": [-1.46, -2.64, 3.66], "O117": [-4.41, 2.67, -0.73], "Si21": [-4.18, 0.27, 3.38]}, "end, those over 0.1 Å from the start": {"F290": [0.39, -2.34, 1.53], "Si1": [1.6, -2.32, 0.45], "Si6": [-2.0, -0.12, 0.42], "O111": [0.66, -2.27, -0.88], "O109": [2.42, -0.95, 0.53], "Ge9": [-0.72, -0.66, 2.28], "O276": [-0.71, -0.52, -2.57], "O213": [-2.58, 1.54, -2.42], "Ge16": [-2.78, 1.54, 2.05], "Si5": [-3.63, -1.88, 0.8], "Ge10": [2.81, -3.83, 1.86], "Si22": [-1.56, -2.43, 3.6], "Si30": [-2.95, -1.01, 4.83]}}, "run_times": ["r²SCAN relaxation in our DFT code (289 atoms): 197 s on 16 vCPUs (AMD EPYC).", "r²SCAN single point with a search for lower states in our DFT code, 5 runs (289 atoms): 242 to 858 s each on 32 vCPUs (AMD EPYC, AMD EPYC 9755, Intel Xeon).", "sketches of the reaction's routes from a model of springs: 4 s on 2 vCPUs (AMD EPYC).", "searches for saddles and their ends with a learned potential, and not DFT (289 atoms): 41 s on one shared H100.", "r²SCAN single point in our DFT code, 4 runs (289 atoms): 148 to 330 s each on 16 vCPUs (Intel Xeon, Intel Xeon 6975P-C).", "r²SCAN relaxation of a reaction's end in our DFT code, 4 runs (289 atoms): 146 to 458 s each on 16 vCPUs (AMD EPYC).", "r²SCAN relaxation of a reaction's end in our DFT code (289 atoms): 14 s on one H100.", "r²SCAN elastic band in our DFT code (289 atoms): 1,630 s on 32 vCPUs (Intel Xeon).", "HSE06 relaxation in our DFT code (289 atoms): 642 s on 32 vCPUs (AMD EPYC).", "HSE06 single point with a search for lower states in our DFT code (289 atoms): 87 s on one H200.", "HSE06 relaxation of a reaction's end in our DFT code, 2 runs (289 atoms): 719 to 1,154 s each on 32 vCPUs (Intel Xeon).", "HSE06 elastic band in our DFT code (289 atoms): 228 s on one H100.", "HSE06 single point with a search for lower states in our DFT code, 4 runs (289 atoms): 81 to 85 s each on one H100.", "HSE06 relaxation of a reaction's end in our DFT code (289 atoms): 23 s on one H100.", "HISS single point with a search for lower states in our DFT code, 5 runs (289 atoms): 101 to 116 s each on one H100.", "RPBE single point with a search for lower states in our DFT code, 5 runs (289 atoms): 91 to 462 s each on 32 vCPUs (AMD EPYC, Intel Xeon)."]}